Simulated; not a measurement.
{"series": "Ions by the loss of H from SiH2(NEt2)ₙ, in the gas", "what_changes": "the number of NEt2 ligands, n", "about": "These values are gathered from the members' own records, and the series may have further members that aren't given here. A pair of members is compared in the methods that have both. The methods disagree on it if two put it in opposite orders, each by more than any stated margin, and it's otherwise too close to tell if one is within that margin. Signs are counted likewise. A percentage is null where the mean size is within the margin. Agreement between methods doesn't show that they're right.", "quantities": [{"quantity": "the threshold at 0 K of dissociative attachment, with the electron on what is lost, in eV", "methods_and_checks": ["A threshold is the least energy that an electron has to bring for the parts at rest, with no barrier or resonance calculated, and a negative one means that the step gives out energy. Single points in PySCF, in a triple-zeta basis with diffuse functions (quadruple zeta for CCSD(T)), on ωB97X-D3(BJ) structures, with a shared spin–orbit shift and, unless the value is vertical, zero-point energy. A member may never have been made. Each ion has the lowest form that any start reached. Other isomers weren't searched for, and may lie lower. Thresholds of attachment aren't checked against measurements."], "members": [{"member": "e⁻ + SiH2 → SiH + H⁻", "ωB97M-V": 2.52, "PBE0-D3(BJ)": 2.5, "r²SCAN-D4": 2.43, "B2GP-PLYP-D3(BJ)": 2.63, "CCSD(T)": 2.52}, {"member": "e⁻ + SiH2(NEt2) → SiH(NEt2) + H⁻", "ωB97M-V": 1.27, "PBE0-D3(BJ)": 1.63, "r²SCAN-D4": 1.67, "B2GP-PLYP-D3(BJ)": 1.61, "CCSD(T)": 1.37}, {"member": "e⁻ + SiH2(NEt2)2 → SiH(NEt2)2 + H⁻", "ωB97M-V": 3.22, "PBE0-D3(BJ)": 3.14, "r²SCAN-D4": 3.03, "B2GP-PLYP-D3(BJ)": 3.35}], "agreement": {"margin": 0.05, "all methods": {"on_each_member's_sign": {"agree": 3, "disagree": 0}, "on_each_pair's_order": {"agree": 3, "disagree": 0}}, "PBE0-D3(BJ) against ωB97M-V": {"on_each_member's_sign": {"agree": 3, "disagree": 0}, "on_each_pair's_order": {"agree": 3, "disagree": 0}, "mean_difference": 0.0867, "mean_absolute_difference_as_percent_of_the_mean_size": 6.6, "mean_absolute_difference_in_changes_between_members_as_percent_of_their_mean_size": 22.6}, "r²SCAN-D4 against ωB97M-V": {"on_each_member's_sign": {"agree": 3, "disagree": 0}, "on_each_pair's_order": {"agree": 3, "disagree": 0}, "mean_difference": 0.04, "mean_absolute_difference_as_percent_of_the_mean_size": 9.7, "mean_absolute_difference_in_changes_between_members_as_percent_of_their_mean_size": 30.3}, "B2GP-PLYP-D3(BJ) against ωB97M-V": {"on_each_member's_sign": {"agree": 3, "disagree": 0}, "on_each_pair's_order": {"agree": 3, "disagree": 0}, "mean_difference": 0.193, "mean_absolute_difference_as_percent_of_the_mean_size": 8.3, "mean_absolute_difference_in_changes_between_members_as_percent_of_their_mean_size": 11.8}, "CCSD(T) against ωB97M-V": {"on_each_member's_sign": {"agree": 2, "disagree": 0}, "on_each_pair's_order": {"agree": 1, "disagree": 0}, "mean_difference": 0.05, "mean_absolute_difference_as_percent_of_the_mean_size": 2.6, "mean_absolute_difference_in_changes_between_members_as_percent_of_their_mean_size": 8.0}}}, {"quantity": "the threshold at 0 K of dissociative ionisation, in eV", "methods_and_checks": ["A threshold is the least energy that an electron has to bring for the parts at rest, with no barrier or resonance calculated, and a negative one means that the step gives out energy. Single points in PySCF, in a triple-zeta basis with diffuse functions (quadruple zeta for CCSD(T)), on ωB97X-D3(BJ) structures, with a shared spin–orbit shift and, unless the value is vertical, zero-point energy. A member may never have been made. Each ion has the lowest form that any start reached. Other isomers weren't searched for, and may lie lower. The check that follows covers only the members that are marked as within it. On 16 measured thresholds of dissociative ionisation (of halomethanes, three hydrides and three carbonyls), ωB97M-V is off by a mean of 0.25 eV (2.1%), which passes the limit of 3% that was set beforehand, as do its trends."], "members": [{"member": "e⁻ + SiH2 → SiH⁺ + H + 2 e⁻", "ωB97M-V": 11.01, "PBE0-D3(BJ)": 11.16, "r²SCAN-D4": 11.31, "B2GP-PLYP-D3(BJ)": 11.01, "CCSD(T)": 11.16}, {"member": "e⁻ + SiH2(NEt2) → SiH(NEt2)⁺ + H + 2 e⁻", "ωB97M-V": 9.89, "PBE0-D3(BJ)": 9.86, "r²SCAN-D4": 9.88, "B2GP-PLYP-D3(BJ)": 9.82, "CCSD(T)": 9.96}, {"member": "e⁻ + SiH2(NEt2)2 → SiH(NEt2)2⁺ + H + 2 e⁻", "ωB97M-V": 9.08, "PBE0-D3(BJ)": 8.99, "r²SCAN-D4": 9.0, "B2GP-PLYP-D3(BJ)": 8.95}], "agreement": {"margin": 0.05, "all methods": {"on_each_member's_sign": {"agree": 3, "disagree": 0}, "on_each_pair's_order": {"agree": 3, "disagree": 0}}, "PBE0-D3(BJ) against ωB97M-V": {"on_each_member's_sign": {"agree": 3, "disagree": 0}, "on_each_pair's_order": {"agree": 3, "disagree": 0}, "mean_difference": 0.01, "mean_absolute_difference_as_percent_of_the_mean_size": 0.9, "mean_absolute_difference_in_changes_between_members_as_percent_of_their_mean_size": 12.4}, "r²SCAN-D4 against ωB97M-V": {"on_each_member's_sign": {"agree": 3, "disagree": 0}, "on_each_pair's_order": {"agree": 3, "disagree": 0}, "mean_difference": 0.07, "mean_absolute_difference_as_percent_of_the_mean_size": 1.3, "mean_absolute_difference_in_changes_between_members_as_percent_of_their_mean_size": 19.7}, "B2GP-PLYP-D3(BJ) against ωB97M-V": {"on_each_member's_sign": {"agree": 3, "disagree": 0}, "on_each_pair's_order": {"agree": 3, "disagree": 0}, "mean_difference": -0.0667, "mean_absolute_difference_as_percent_of_the_mean_size": 0.7, "mean_absolute_difference_in_changes_between_members_as_percent_of_their_mean_size": 6.7}, "CCSD(T) against ωB97M-V": {"on_each_member's_sign": {"agree": 2, "disagree": 0}, "on_each_pair's_order": {"agree": 1, "disagree": 0}, "mean_difference": 0.11, "mean_absolute_difference_as_percent_of_the_mean_size": 1.1, "mean_absolute_difference_in_changes_between_members_as_percent_of_their_mean_size": 7.1}}}, {"quantity": "the threshold at 0 K of dissociative attachment, with the electron on what remains, in eV", "methods_and_checks": ["A threshold is the least energy that an electron has to bring for the parts at rest, with no barrier or resonance calculated, and a negative one means that the step gives out energy. Single points in PySCF, in a triple-zeta basis with diffuse functions (quadruple zeta for CCSD(T)), on ωB97X-D3(BJ) structures, with a shared spin–orbit shift and, unless the value is vertical, zero-point energy. A member may never have been made. Each ion has the lowest form that any start reached. Other isomers weren't searched for, and may lie lower. Thresholds of attachment aren't checked against measurements."], "members": [{"member": "e⁻ + SiH2 → SiH⁻ + H", "ωB97M-V": 2.15, "PBE0-D3(BJ)": 1.74, "r²SCAN-D4": 1.65, "B2GP-PLYP-D3(BJ)": 2.0, "CCSD(T)": 2.0}, {"member": "e⁻ + SiH2(NEt2) → SiH(NEt2)⁻ + H", "ωB97M-V": 2.03, "PBE0-D3(BJ)": 2.01, "r²SCAN-D4": 2.06, "B2GP-PLYP-D3(BJ)": 2.1, "CCSD(T)": 2.02}, {"member": "e⁻ + SiH2(NEt2)2 → SiH(NEt2)2⁻ + H", "ωB97M-V": 2.8, "PBE0-D3(BJ)": 2.75, "r²SCAN-D4": 2.78, "B2GP-PLYP-D3(BJ)": 2.87}], "agreement": {"margin": 0.05, "all methods": {"on_each_member's_sign": {"agree": 3, "disagree": 0}, "on_each_pair's_order": {"agree": 2, "disagree": 1}}, "PBE0-D3(BJ) against ωB97M-V": {"on_each_member's_sign": {"agree": 3, "disagree": 0}, "on_each_pair's_order": {"agree": 2, "disagree": 1}, "mean_difference": -0.16, "mean_absolute_difference_as_percent_of_the_mean_size": 6.9, "mean_absolute_difference_in_changes_between_members_as_percent_of_their_mean_size": 50.6}, "r²SCAN-D4 against ωB97M-V": {"on_each_member's_sign": {"agree": 3, "disagree": 0}, "on_each_pair's_order": {"agree": 2, "disagree": 1}, "mean_difference": -0.163, "mean_absolute_difference_as_percent_of_the_mean_size": 7.9, "mean_absolute_difference_in_changes_between_members_as_percent_of_their_mean_size": 68.8}, "B2GP-PLYP-D3(BJ) against ωB97M-V": {"on_each_member's_sign": {"agree": 3, "disagree": 0}, "on_each_pair's_order": {"agree": 2, "disagree": 1}, "mean_difference": -0.00333, "mean_absolute_difference_as_percent_of_the_mean_size": 4.2, "mean_absolute_difference_in_changes_between_members_as_percent_of_their_mean_size": 28.6}, "CCSD(T) against ωB97M-V": {"on_each_member's_sign": {"agree": 2, "disagree": 0}, "on_each_pair's_order": {"agree": 0, "disagree": 0, "too_close_to_tell": 1}, "mean_difference": -0.08, "mean_absolute_difference_as_percent_of_the_mean_size": 3.8, "mean_absolute_difference_in_changes_between_members_as_percent_of_their_mean_size": 116.7}}}]}